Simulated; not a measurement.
{"series": "Capture at the (+1/0) level of B_C in diamond, alone and with a neighbouring defect", "what_changes": "the neighbour", "about": "These values are gathered from the members' own records, and the series may have further members that aren't given here. A pair of members is compared in the methods that have both. The methods disagree on it if two put it in opposite orders, each by more than any stated margin, and it's otherwise too close to tell if one is within that margin. Signs are counted likewise. A percentage is null where the mean size is within the margin. Agreement between methods doesn't show that they're right.", "quantities": [{"quantity": "the level above the valence band, in eV", "methods_and_checks": ["DFT, in supercells of 120 to 224 sites, with the screened hybrid HSE06, r²SCAN with 1/ε∞ of exact exchange (DD-r²SCAN), the middle-range hybrid HISS and plain r²SCAN. Each has its own band edges and its own curves, along the line between the two charges' minima. A small v is a vacancy. HSE06's levels passed their lab check, missing 55 measured ones, mostly in Si, Ge and GaN, by 0.13 eV on average (10% of the gap), while HISS's and r²SCAN's failed it. HSE06's differences within a host missed by 0.14 eV, nearly their own mean size, its only three in oxides were about 0.4 eV too shallow, and no gate oxide or silicon nitride was checked."], "members": [{"member": "B_C–v_C", "HISS": 0.83, "r²SCAN": 0.47}, {"member": "B_C–C_i", "note": "Its own record has further notes.", "HSE06": 1.17, "DD-r²SCAN": 1.18, "HISS": 1.33, "r²SCAN": 0.71}, {"member": "B_C–O_C", "note": "Its own record has further notes.", "HSE06": 1.29, "DD-r²SCAN": 1.28, "HISS": 1.5, "r²SCAN": 0.79}, {"member": "B_C–Mg_C", "HSE06": 1.32, "DD-r²SCAN": 1.45, "HISS": 1.59, "r²SCAN": 0.89}, {"member": "Al_C–B_C", "note": "Its own record has further notes. It's outside the gap in r²SCAN.", "HSE06": 0.03, "DD-r²SCAN": 0.15, "HISS": 0.15, "r²SCAN": -0.16}, {"member": "B_C–Si_C", "note": "It's outside the gap in r²SCAN.", "HSE06": 0.32, "DD-r²SCAN": 0.37, "HISS": 0.46, "r²SCAN": -0.04}, {"member": "B_C–S_C", "HSE06": 3.8, "DD-r²SCAN": 3.88, "HISS": 4.26, "r²SCAN": 3.17}, {"member": "B_C–Ge_C", "HSE06": 0.49, "DD-r²SCAN": 0.53, "HISS": 0.65, "r²SCAN": 0.09}, {"member": "B_C–Sn_C", "HSE06": 1.27, "DD-r²SCAN": 1.33, "HISS": 1.51}]}, {"quantity": "the mean of the two charges' relaxation energies, in eV", "methods_and_checks": ["DFT, in supercells of 120 to 224 sites, with the screened hybrid HSE06, r²SCAN with 1/ε∞ of exact exchange (DD-r²SCAN), the middle-range hybrid HISS and plain r²SCAN. Each has its own band edges and its own curves, along the line between the two charges' minima. A small v is a vacancy. These missed their lab check: 20 in HSE06, mostly in GaN, were too large by 0.17 eV on average (53% of their mean), as an offset and not a factor, though changes within a host were good to 28%."], "members": [{"member": "B_C–v_C", "HSE06": 0.11, "DD-r²SCAN": 0.11, "HISS": 0.11, "r²SCAN": 0.1}, {"member": "B_C–C_i", "note": "Its own record has further notes.", "HSE06": 0.15, "DD-r²SCAN": 0.13, "HISS": 0.15, "r²SCAN": 0.12}, {"member": "B_C–O_C", "note": "Its own record has further notes.", "HSE06": 0.92, "DD-r²SCAN": 0.96, "HISS": 1.21, "r²SCAN": 0.75}, {"member": "B_C–Mg_C", "HSE06": 0.17, "DD-r²SCAN": 0.18, "r²SCAN": 0.12}, {"member": "Al_C–B_C", "note": "Its own record has further notes.", "HSE06": 0.21, "HISS": 0.3, "r²SCAN": 0.06}, {"member": "B_C–Si_C", "HSE06": 0.42, "DD-r²SCAN": 0.4, "HISS": 0.53}, {"member": "B_C–S_C", "HSE06": 0.42, "DD-r²SCAN": 0.38, "HISS": 0.5, "r²SCAN": 0.31}, {"member": "B_C–Ge_C", "HSE06": 0.41, "DD-r²SCAN": 0.39, "HISS": 0.49, "r²SCAN": 0.27}, {"member": "B_C–Sn_C", "HSE06": 0.44, "DD-r²SCAN": 0.44, "HISS": 0.5, "r²SCAN": 0.37}]}, {"quantity": "the classical barrier to capturing a hole, in eV, where the level is in the gap and the curves give one under 2.5", "methods_and_checks": ["DFT, in supercells of 120 to 224 sites, with the screened hybrid HSE06, r²SCAN with 1/ε∞ of exact exchange (DD-r²SCAN), the middle-range hybrid HISS and plain r²SCAN. Each has its own band edges and its own curves, along the line between the two charges' minima. A small v is a vacancy. These missed their lab check: half of 16 in HSE06 were 0.12 to 2.3 eV where the measured activation energy is under 0.09, so a high one doesn't show that the real capture is slow."], "members": [{"member": "B_C–v_C"}, {"member": "B_C–C_i", "note": "Its own record has further notes."}, {"member": "B_C–O_C", "note": "Its own record has further notes. HSE06's is not found, as the level stops moving."}, {"member": "B_C–Mg_C", "note": "r²SCAN's rests on an extended curve."}, {"member": "Al_C–B_C", "note": "Its own record has further notes. DD-r²SCAN's rests on an extended curve.", "HSE06": 0.04, "DD-r²SCAN": 0.0, "HISS": 0.02}, {"member": "B_C–Si_C", "HSE06": 0.0, "DD-r²SCAN": 0.0, "HISS": 0.0}, {"member": "B_C–S_C", "note": "HSE06's is over 2.5."}, {"member": "B_C–Ge_C", "HSE06": 0.01, "DD-r²SCAN": 0.03, "HISS": 0.03, "r²SCAN": 0.03}, {"member": "B_C–Sn_C"}]}]}